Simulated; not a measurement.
{"material": "amorphous Co₇₀B₁₆W₁₄", "nominal_atomic_percent": {"B": 16.0, "Co": 70.0, "W": 14.0}, "how_its_cells_were_made": "The learned potential PET-OMat-S 1.0 cooled 4 melts of about 100 atoms (starting temperature 3500 to 4100 K) at 97 to 110 K/ps, with its pressure corrected to DFT's, to 45% of their starting temperature, and then to 300 K in a few ps. VASP, in r²SCAN at one k-point, with collinear spin from a ferromagnetic start, then relaxed each glass's atoms and volume at 0 K. So fast a quench leaves more disorder than a real glass has, and the composition may really crystallise or unmix.", "cell": "Number 1 of 4. One cell's values scatter about the glass's.", "atoms_in_the_cell": {"B": 16, "Co": 70, "W": 14}, "structure": {"method": "A learned potential's quench, relaxed in r²SCAN by VASP.", "cubic_cell_side_angstrom": 10.22, "positions_angstrom": {"B": [[5.58, 9.51, 0.84], [9.36, 2.46, 9.18], [0.99, 7.11, 4.02], [7.56, 6.45, 6.41], [8.53, 2.59, 7.45], [3.6, 8.13, 2.5], [7.02, 3.39, 7.49], [2.96, 3.91, 8.1], [7.91, 7.76, 9.29], [2.36, 7.77, 9.15], [9.59, 5.77, 1.22], [5.79, 3.13, 4.64], [5.81, 2.86, 0.12], [5.79, 7.04, 4.07], [2.06, 10.16, 4.62], [2.32, 3.21, 1.34]], "Co": [[8.65, 4.58, 6.98], [6.91, 9.51, 9.47], [1.35, 5.06, 1.14], [4.42, 5.26, 7.56], [7.05, 1.9, 8.82], [0.14, 2.52, 1.04], [9.86, 6.61, 5.62], [3.94, 4.45, 2.03], [6.25, 2.97, 2.42], [4.86, 6.56, 2.32], [9.46, 9.0, 8.74], [5.48, 8.8, 2.87], [7.86, 3.1, 4.41], [6.12, 1.1, 3.78], [6.18, 6.91, 8.45], [6.4, 4.5, 9.0], [4.31, 2.01, 1.56], [10.06, 10.18, 2.07], [6.17, 4.88, 1.1], [3.97, 2.67, 3.88], [5.04, 9.23, 7.57], [3.96, 3.71, 9.92], [8.19, 5.38, 4.71], [5.6, 6.99, 6.07], [9.42, 1.88, 5.69], [0.09, 0.19, 4.36], [5.64, 9.48, 5.27], [0.26, 2.91, 7.51], [10.2, 5.47, 3.32], [5.02, 2.89, 7.8], [10.13, 2.6, 3.51], [1.8, 1.91, 5.24], [7.48, 7.88, 4.74], [1.52, 3.47, 9.48], [8.87, 8.26, 0.78], [4.69, 6.08, 10.05], [8.01, 0.1, 4.93], [2.71, 7.31, 0.87], [7.99, 5.94, 10.21], [9.46, 8.8, 6.14], [1.51, 8.38, 5.4], [2.51, 6.35, 2.97], [8.94, 6.72, 7.9], [0.16, 4.11, 5.34], [0.95, 7.8, 7.65], [1.85, 8.9, 2.98], [0.55, 1.02, 9.0], [2.0, 6.02, 5.4], [3.89, 0.1, 3.72], [2.57, 5.7, 9.26], [6.25, 4.91, 3.56], [2.67, 9.7, 8.51], [2.87, 3.8, 6.11], [6.39, 7.63, 0.67], [0.35, 6.8, 9.79], [2.69, 1.88, 7.76], [9.55, 8.29, 3.67], [8.5, 4.26, 2.27], [0.48, 7.29, 1.93], [4.42, 8.37, 9.65], [6.27, 4.55, 6.13], [3.59, 9.74, 1.28], [8.3, 1.74, 2.49], [6.83, 1.83, 6.23], [9.65, 4.53, 9.47], [3.26, 9.84, 6.17], [7.89, 3.13, 0.4], [3.8, 7.85, 4.51], [8.67, 0.59, 7.58], [6.46, 1.08, 0.97]], "W": [[0.99, 5.22, 7.46], [3.37, 7.46, 7.11], [7.33, 8.74, 7.12], [7.67, 9.53, 2.51], [4.48, 1.58, 5.89], [2.46, 1.38, 0.05], [8.77, 0.62, 0.15], [4.2, 5.32, 4.72], [1.94, 1.28, 2.66], [1.96, 3.95, 3.53], [0.91, 0.19, 6.81], [7.66, 6.69, 2.53], [4.81, 0.84, 9.26], [1.12, 9.2, 0.3]]}}, "density": {"method": "The volume that VASP's r²SCAN gave after the learned potential's quench.", "known_error": "Against 31 measured amorphous metals it was 3% high on average, and its root-mean-square error in a change was 9%.", "g_per_cm3": 10.7}}